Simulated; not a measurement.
{"formula": "Hf2VAuN", "space_group": "P4/mmm", "property": "magnetocrystalline anisotropy and orbital moments", "method": {"name": "r²SCAN with spin–orbit coupling, in the projected form, by second variation, summed by tetrahedra", "program": "dft", "known_error": "On 20 ferromagnetic metals in our tests, given their measured structures and orders, it had the measured easy direction for 16 and the anisotropy constant within a factor of two for 10, but another order can reverse its sign. r²SCAN has no unique form for spins that can tilt. On 60 random magnets with small cells, in the DFT code but with smearing, older PAW data and coarser k-meshes, the spin–orbit part in its multicollinear form, which we trust less, differed from the projected form's by a median of 21%, and had the other sign for 6. In the projected form, second variation came within 10% of self-consistent runs for 56 of the 58 of those that had both."}, "notes": ["In the calculated order, spins are opposed in all of the V–V pairs at 4.05 Å and in none at 4.39 Å. The real crystal's pattern can be another.", "The anisotropy is for 0 K, and includes the dipolar energy. We haven't tested the orbital moments against measurements.", "The remaining notes are on the crystal's structure and ground state.", "r²SCAN can give a metal moments that are too large, or that the real one lacks, and can choose the wrong order."], "caution": "Some of these results are doubtful; see the notes after them.", "structure": {"cell": {"a": 4.385, "c": 4.05}, "sites": [["Hf", "2e", 0, 0.5, 0.5], ["V", "1a", 0, 0, 0], ["Au", "1c", 0.5, 0.5, 0], ["N", "1b", 0, 0, 0.5]], "relaxed_in": "r²SCAN", "starting_structure": "a calculated one from the Alexandria database"}, "values": {"anisotropy_constant_MJ_per_m3": -0.47, "anisotropy_energy_meV_per_magnetic_atom": -0.23, "easy_plane_at_right_angles_to": "c", "direction_is_clear_of_the_k_point_error": true, "orbital_moments_μB": {"spins along c": {"V": -0.042}, "spins along a": {"V": -0.044}}}, "ground_state": {"method": "r²SCAN", "program": "dft", "energy_above_hull_meV_per_atom": 32, "magnetic_order": "antiferromagnetic"}, "notes_on_the_results": {"notes": ["Spin–orbit coupling is added to the collinear state by second variation. In r²SCAN the spin moments within atomic spheres are V ±1.54 μB.", "The spins lie in the plane at right angles to c. Along c they cost 0.228 meV per magnetic atom more, so K = −0.47 MJ/m³, to within about 0.03 from the k-points and how they are summed.", "In meV per magnetic atom, the energy along a less that along c is made of −0.213 from spin–orbit coupling in second variation with smearing, +0.004 from removing the smearing and −0.019 from the dipolar fields between the atoms (without a sample's shape). Half the change in each element's spin–orbit energy is Hf +0.406, V +0.122, Au −0.668, N +0.004. That splits what two elements cause together equally between them, and would add up to the first part if second order were exact.", "Orbital moments are means over a site's atoms, projected on orthogonalised (Löwdin) atomic orbitals, in second variation, and positive where parallel to the atom's spin.", "The elements' parts nearly cancel, so second variation may be far off a self-consistent result.", "The dipolar part is summed over the spin density of the run without spin–orbit coupling. It leaves out each atom's field on itself, taking an atom to be all the points that lie nearest to it. With touching spheres as the atoms, it would be −0.028 meV per magnetic atom, in place of −0.019.", "In its projected form, r²SCAN sees the spin density only along the direction that is being tested, so a tilt of the spins away from that direction has no exchange field.", "The finest k-mesh has 3,240 points. The directions' energies are summed on it by tetrahedra, which have no smearing but converge more slowly with the k-mesh. The density, the spin and orbital moments and the elements' shares have a Gaussian smearing of 0.1 eV. The PAW data and the cutoff, of 561 eV, are the defaults of the DFT code."]}, "run_times": {"this_property": ["r²SCAN single point (10 atoms, 405 k-points, spin-polarised): 42 s on 4 vCPUs (Intel Xeon).", "NumPy and SciPy, dipolar sum over the spin density: 8 s on 4 vCPUs (Intel Xeon).", "r²SCAN single point with force-theorem magnetic anisotropy, continued from the converged state (10 atoms, 405 k-points, 3,240-point k-mesh for the non-self-consistent bands, spin-polarised): 9.9 min on 4 vCPUs (Intel Xeon).", "Together these used 43 vCPU-minutes."]}}